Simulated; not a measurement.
{"formula": "Cs2BaCl4", "space_group": "Pbam", "property": "orbital make-up of the electronic states", "method": {"name": "r²SCAN+rVV10, with Löwdin's projections of the states", "program": "our DFT code", "known_error": "In our tests on 61 crystals, our DFT code and VASP agreed within 0.05 eV on a centre and 1 point on a share nine times in ten, but another choice of orbitals often changes a share by 10 to 60% of itself, and typically moves a centre by 0.1 eV, or by 0.3 for an early metal's d and 0.7 for a metal's p."}, "notes": ["Our DFT code projects the states on free atoms' orbitals, made orthogonal by Löwdin's method, and our own script averages over energy, so counts and shares are approximate.", "A shell's centre is the mean energy of the middle 80% of its filled states, over all its element's atoms, and its marks are the means around their 10% and 90% points. Its count includes its share of the bonds, so a formally empty shell has one too.", "Energies are from the valence-band top, and states are counted down to −17 eV. A shell may have gaps between its marks, so its centre is a mean and needn't be a level. Weight in a distant band can pull a mark far out, and the centre too.", "The shares of the highest filled and the lowest empty state are means over any states that are degenerate with them. Those within 0.3 eV can differ, since a flatter band nearby can outweigh that state.", "The empty d shell of Ba is projected on for the shares, and not for the counts.", "The empty d shell of Cs isn't projected on, so the other atoms' shares take in part of that weight.", "The d shell of Ba is wide enough to take in part of the neighbours' states, so its weight in the filled states can be too high.", "These states are calculated without spin–orbit coupling, which would split Ba 5p and Cs 5p.", "The remaining notes are on the crystal's structure and ground state.", "The gap of a halide in r²SCAN+rVV10 is typically 25 to 35% too narrow, by our tests."], "caution": "Some of these results are doubtful; see the notes after them.", "structure": {"cell": {"a": 8.497, "b": 13.223, "c": 4.871}, "sites": [["Cs", "4g", 0.0706, 0.3198, 0], ["Ba", "2b", 0, 0, 0.5], ["Cl", "4g", 0.212, 0.0517, 0], ["Cl", "4h", 0.1506, 0.7937, 0.5]], "relaxed_in": "r²SCAN+rVV10", "starting_structure": "a calculated one from the Alexandria database"}, "values": {"filled_shells": {"Cs 5p": {"electrons_per_atom": 6.0, "centre_eV": -5.68, "lower_mark_eV": -5.8, "upper_mark_eV": -5.5}, "Ba 5p": {"electrons_per_atom": 6.0, "centre_eV": -10.15, "lower_mark_eV": -10.8, "upper_mark_eV": -10.0}, "Cl 3p": {"electrons_per_atom": 5.8, "centre_eV": -0.51, "lower_mark_eV": -1.0, "upper_mark_eV": -0.1}}, "shares_within_0.3_eV_of_the_valence_band_top_percent": {"Cl 3p": 96, "Ba 5d": 1, "the rest": 4}, "shares_within_0.3_eV_of_the_conduction_band_bottom_percent": {"Ba 5d": 17, "Cl 3p": 2, "the rest": 81}, "shares_of_the_highest_filled_state_percent": {"Cl 3p": 97, "the rest": 3}, "shares_of_the_lowest_empty_state_percent": {"Ba 5d": 13, "Cl 3p": 1, "the rest": 86}}, "ground_state": {"method": "r²SCAN+rVV10", "program": "our DFT code", "energy_above_hull_meV_per_atom": 52, "magnetic_order": "none"}, "notes_on_the_results": {"notes": ["The highest energy at which Cs 5p holds most of the states is −5.47 eV, and the next band begins 4.20 eV above that. The highest energy at which Ba 5p holds most of the states is −9.97 eV, and the next band begins 4.05 eV above that.", "The rest of the states lies in shells that aren't named, such as most elements' outer s, or in no orbital, as between the atoms. At the conduction-band bottom it is so large that the named shells are a poor description. Most metals' empty p shells aren't projected on, so their neighbours' counts and shares take in part of that weight.", "The remaining notes are on the crystal's structure and ground state.", "Another structure of this formula, one from the Materials Project in space group I-42d, lies 21 meV per atom below the crystal."]}, "run_times": {"this_property": ["Our DFT code, r²SCAN+rVV10 single point with density of states, 2 runs (14 atoms, 45 k-points, 420-point k-mesh for the density of states): 42 to 59 s each on 16 vCPUs (Intel Xeon).", "Of these, the runs added for the analysis of the shells (methods run: r²SCAN+rVV10) used 16 vCPU-minutes.", "Of these, the runs added for the analysis of the band edges (methods run: r²SCAN+rVV10) used 11 vCPU-minutes.", "A calculation may also rest on runs that weren't added for it."]}}